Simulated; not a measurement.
{"property": "binding energies and charge levels of a defect pair", "host": "4H-SiC", "formula": "SiC", "space_group": "P6_3mc", "defect": "C on a site of Si next to vanadium (V, which isn't a vacancy) on a site of Si", "symbol": "C_Si–V_Si", "method": "The defects' values and the gaps are calculated by DFT, and not measured. The main ones are the hybrid HSE06's, with r²SCAN's beside them where those were obtained. The program is the DFT code, a plane-wave PAW code, at 420 eV, with one mean-value k-point in each supercell. In every functional the cell is held at r²SCAN's lattice, and the host's sites and the distances between them are r²SCAN's. At each charge r²SCAN relaxed many starts in the small cell (sites, bonds made or broken, spins and random moves), and the best of those in the main cell. HSE06 then relaxed the best few at the charges that might be stable, with further starts where a carrier might settle on one atom. In the main cell the lowest states' energies add r²SCAN's change from that k-point to a 2×2×2 mesh. Charged cells have Kumagai and Oba's correction (Phys. Rev. B 89, 195205), by our own code, with the static permittivity. Band edges are the perfect crystal's in the same functional, a hybrid's from a coarse mesh plus r²SCAN's change to a fine one, and they aren't shifted to the measured gap. As a check of the size, r²SCAN's lowest structures were relaxed again in the large cell. There is no spin–orbit coupling, dispersion term or vibrational energy. Each run's spin is collinear and fixed. Open shells with no net spin were tried only on dangling bonds in a covalent crystal, or where some moments had turned over by themselves. Holes on separate anions were mostly tried only with parallel spins, so their net spin is undecided.", "known_error": "Against 60 measured levels of pairs, most of them in Si and none a deep one in an oxide, this method's HSE06 missed by 0.09 eV on average and by at most 0.42, so close levels or spins may be in the wrong order, and 14 of the 60 came out metastable or at or beyond a band's edge. Against 18 measured binding energies HSE06 missed by 0.21 eV on average and by at most 0.74, nearly always binding too strongly. Other functionals' values weren't checked against measurements. Levels in wide-gap oxides and nitrides are probably less sure, since they move with the share of exact exchange. The large cell moved about 95% of r²SCAN's levels and bindings by 0.09 eV or less, though it tends to move a layered host's further. Searching 61 defects again, with three times the random moves, found a lower state in HSE06 for 5 of them, by 0.2 to 0.5 eV, and at 7 of 183 stable charges.", "definitions": "The two parts are nearest neighbours of their kinds of site, and an interstitial lies beside its partner or on an atom beside it. A binding energy is the separate parts' energy less the pair's, so it's positive where they attract. At a fixed charge the parts share it in the cheapest way that their counted states allow, which may leave a hole (h⁺) or an electron (e⁻) to the crystal. At a given Fermi level each has its own stable charge, and electrons come and go at that level. A neutral defect is the lowest of its neutral state and its charged ones with their carriers given to the crystal, at the band's edge or self-trapped. Each charge has the lowest sites, shape and spin that were found for it, so a level may join states on unlike sites. Levels are thermodynamic. Stable charges, structures and unlabelled values are HSE06's. A level at or just beyond an edge is of a localised state, and may lie inside the real gap, above all where HSE06's is too narrow. Another functional's values are for the same charges, from its own valence band, and may lie outside its own gap. They're left out where no such state was obtained in it, or its lowest isn't counted. A state isn't counted if a carrier has over 30% of its weight spread on the far half of the atoms, so shallow, hydrogen-like levels are missing, and such a donor or acceptor shows as charged across the gap. Nor is one in which the host breaks down at an extreme charge, by joining its anions with more holes than the parts bring or by further atoms leaving their sites, though most that have a milder charge's shape do count, as do most pairs with v_O at +2. Such states weren't searched in full. A state's energy is its cell's less the perfect cell's, with its electrons exchanged at the valence band's top and no reservoir for its atoms. Its nearest atoms are in Å from its middle. An atom's moment is the spin in its share of the cell, which can be a neighbour's dangling bond's. A small v is a vacancy.", "notes_with_values_in_HSE06_unless_they_name_another_method": [], "band_gap_eV": {"HSE06": 3.14, "r2SCAN": 2.6}, "binding_energies": {"at_fixed_charge": [{"reaction": "C_Si(0) + V_Si(+1) → C_Si–V_Si(+1)", "binding_eV": {"HSE06": 0.06, "r2SCAN": 0.05, "r2SCAN_in_the_large_cell": 0.04}}, {"reaction": "C_Si(0) + V_Si(0) → C_Si–V_Si(0)", "binding_eV": {"HSE06": 0.21, "r2SCAN": 0.21, "r2SCAN_in_the_large_cell": 0.2}}, {"reaction": "C_Si(0) + V_Si(-1) → C_Si–V_Si(-1)", "binding_eV": {"HSE06": 0.13, "r2SCAN": 0.15, "r2SCAN_in_the_large_cell": 0.14}}], "by_fermi_level_in_HSE06": [{"fermi_level": "the valence band's top", "reaction": "C_Si(0) + V_Si(+1) → C_Si–V_Si(+1)", "binding_eV": {"HSE06": 0.06}}, {"fermi_level": "mid-gap", "reaction": "C_Si(0) + V_Si(0) → C_Si–V_Si(0)", "binding_eV": {"HSE06": 0.21}}, {"fermi_level": "the conduction band's bottom", "reaction": "C_Si(0) + V_Si(-1) → C_Si–V_Si(-1)", "binding_eV": {"HSE06": 0.13}}], "between_neutral_defects_in_HSE06": {"binding_eV": {"HSE06": 0.21}, "with_their_carriers_in_the_crystal": []}, "further_apart_in_r2SCAN": {"charge": 1, "about": "Some pairings beyond nearest neighbours, on the nearest pair's kinds of site, each relaxed once at its spin, with no search. A negative energy means that it's bound more strongly.", "pairings": [{"sites_apart_Å": 4.36, "energy_above_the_nearest_pair_eV": {"r2SCAN": 0.03}}, {"sites_apart_Å": 4.36, "energy_above_the_nearest_pair_eV": {"r2SCAN": 0.05}}, {"sites_apart_Å": 4.36, "energy_above_the_nearest_pair_eV": {"r2SCAN": 0.06}}]}}, "stable_charges_in_HSE06": [1, 0, -1], "charge_transition_levels": [{"transition": "(+1/0)", "above_valence_band_eV": {"HSE06": 0.94, "r2SCAN": 0.83, "r2SCAN_in_the_large_cell": 0.83}, "below_conduction_band_in_HSE06_eV": 2.2}, {"transition": "(0/-1)", "above_valence_band_eV": {"HSE06": 2.04, "r2SCAN": 1.83, "r2SCAN_in_the_large_cell": 1.82}, "below_conduction_band_in_HSE06_eV": 1.1}], "parts_alone": {"C_Si": {"stable_charges_in_HSE06": [0], "charge_transition_levels": []}, "V_Si": {"stable_charges_in_HSE06": [1, 0, -1], "charge_transition_levels": [{"transition": "(+1/0)", "above_valence_band_eV": {"HSE06": 1.08, "r2SCAN": 0.99, "r2SCAN_in_the_large_cell": 0.99}, "below_conduction_band_in_HSE06_eV": 2.06}, {"transition": "(0/-1)", "above_valence_band_eV": {"HSE06": 1.96, "r2SCAN": 1.76, "r2SCAN_in_the_large_cell": 1.76}, "below_conduction_band_in_HSE06_eV": 1.18}]}}, "states": [{"method": "HSE06, with r²SCAN's change to the finer mesh in its energy", "charge": 3, "stable_for_fermi_levels_eV": null, "net_spin_μB": 0, "structure": "One C lies 0.47 Å from a 4-fold site of Si, with 3 C at 1.51 to 1.52 Å. One V lies on a 4-fold site of Si, with 4 C at 1.88 to 2.01 Å. Those two atoms are 3.10 Å apart.", "energy_eV": {"HSE06": -1883.075}, "of_which_Kumagai_Oba_correction_eV": 1.384}, {"method": "HSE06, with r²SCAN's change to the finer mesh in its energy", "charge": 2, "stable_for_fermi_levels_eV": null, "net_spin_μB": 1, "structure": "One C lies 0.45 Å from a 4-fold site of Si, with 3 C at 1.51 to 1.52 Å. One V lies on a 4-fold site of Si, with 4 C at 1.89 to 2.00 Å. Those two atoms are 3.09 Å apart. Its largest moments, in μB, are 0.64 on C.", "energy_eV": {"HSE06": -1883.83}, "of_which_Kumagai_Oba_correction_eV": 0.622}, {"method": "HSE06, with r²SCAN's change to the finer mesh in its energy", "charge": 1, "stable_for_fermi_levels_eV": [0.0, 0.94], "net_spin_μB": 0, "structure": "One C lies on a 4-fold site of Si, with 4 C at 1.65 to 1.66 Å. One V lies on a 4-fold site of Si, with 4 C at 1.90 to 1.96 Å. Those two atoms are 3.07 Å apart.", "energy_eV": {"HSE06": -1884.708}, "of_which_Kumagai_Oba_correction_eV": 0.155, "nearest_atoms": ["C 0.76 0.44 -1.26", "V -0.76 -0.44 1.26", "C 2.11 1.22 -1.79", "C 0.77 0.44 0.40", "C -0.60 1.22 -1.79", "C 0.76 -1.13 -1.79", "C -2.34 0.44 0.66", "C -0.79 -2.25 0.66", "C -0.78 -0.45 3.18"]}, {"method": "HSE06, with r²SCAN's change to the finer mesh in its energy", "charge": 0, "stable_for_fermi_levels_eV": [0.94, 2.04], "net_spin_μB": 1, "structure": "One V lies on a 4-fold site of Si, with 4 C at 1.96 to 1.99 Å. One C lies on a 4-fold site of Si, with 4 C at 1.62 to 1.67 Å. Those two atoms are 3.07 Å apart. Its largest moments, in μB, are 1.01 on V.", "energy_eV": {"HSE06": -1883.773}, "of_which_Kumagai_Oba_correction_eV": 0, "nearest_atoms": ["V 1.53 0.00 -0.03", "C -1.53 0.00 0.03", "C -0.23 0.79 -0.53", "C -2.88 0.78 -0.52", "C -1.51 -0.01 1.70", "C -1.50 -1.58 -0.52", "C 1.60 -1.86 -0.63", "C 3.19 0.91 -0.62", "C 1.59 0.01 1.95"]}, {"method": "HSE06, with r²SCAN's change to the finer mesh in its energy", "charge": -1, "stable_for_fermi_levels_eV": [2.04, 3.14], "net_spin_μB": 2, "structure": "One V lies on a 4-fold site of Si, with 4 C at 2.01 to 2.05 Å. One C lies on a 4-fold site of Si, with 4 C at 1.61 to 1.68 Å. Those two atoms are 3.06 Å apart. Its largest moments, in μB, are 1.85 on V.", "energy_eV": {"HSE06": -1881.735}, "of_which_Kumagai_Oba_correction_eV": 0.171, "nearest_atoms": ["V 1.53 -0.01 -0.03", "C -1.53 0.01 0.03", "C -0.27 0.82 -0.54", "C -2.89 0.77 -0.51", "C -1.50 -0.01 1.71", "C -1.50 -1.58 -0.51", "C 1.60 -1.93 -0.63", "C 3.25 0.94 -0.63", "C 1.60 -0.01 2.01"]}, {"method": "HSE06, with r²SCAN's change to the finer mesh in its energy", "charge": -2, "stable_for_fermi_levels_eV": null, "net_spin_μB": 3, "structure": "One C lies on a 4-fold site of Si, with 4 C at 1.59 to 1.68 Å. One V lies on a 4-fold site of Si, with 4 C at 2.06 to 2.09 Å. Those two atoms are 3.09 Å apart. Its largest moments, in μB, are 2.22 on V.", "energy_eV": {"HSE06": -1878.089}, "of_which_Kumagai_Oba_correction_eV": 0.653}, {"method": "HSE06, with r²SCAN's change to the finer mesh in its energy", "charge": -3, "stable_for_fermi_levels_eV": null, "net_spin_μB": 2, "structure": "One C lies 0.79 Å from a 4-fold site of Si, with 3 C at 1.53 to 1.63 Å and 1 V at 2.28 Å. One V lies on a 4-fold site of Si, with 5 C at 1.99 to 2.28 Å. Those two atoms are 2.28 Å apart. Its largest moments, in μB, are 1.82 on V.", "energy_eV": {"HSE06": -1874.458}, "of_which_Kumagai_Oba_correction_eV": 1.458}], "search": {"charges_tried": [-3, -2, -1, 0, 1, 2, 3], "r2SCAN_relaxations_in_the_small_cell": 411, "r2SCAN_relaxations_in_the_main_cell": 32, "HSE06_relaxations": 10}, "host_crystal": {"lattice": "relaxed in r²SCAN", "primitive_cell_Å": ["3.0775 0.0000 0.0000", "-1.5388 2.6652 0.0000", "0.0000 0.0000 10.0765"], "atoms_Å": ["Si 0.0000 0.0000 10.0762", "Si 0.0000 0.0000 5.0380", "Si 0.0000 1.7768 2.5194", "Si 1.5388 0.8884 7.5577", "C 0.0000 0.0000 1.8885", "C 0.0000 0.0000 6.9268", "C 0.0000 1.7768 4.4143", "C 1.5388 0.8884 9.4526"], "static_permittivity_in_r2SCAN_xx_yy_zz": [9.7, 9.7, 10.4], "supercells": {"small": {"atoms": 96, "nearest_image_Å": 10.7}, "main": {"atoms": 160, "nearest_image_Å": 12.3, "matrix": [[0, 4, 0], [2, -1, -1], [-5, -2, 0]], "k_point": [0.188, 0.145, 0.25]}, "large": {"atoms": 320, "nearest_image_Å": 15.9}}}, "run_times": ["search of many r²SCAN relaxations, four at a time, in the small cell, 10 runs (96 atoms): 579 to 1,971 s each on 16 vCPUs (AMD EPYC).", "r²SCAN relaxation, in the main cell, 37 runs: 28 to 177 s each on 8 vCPUs (AMD EPYC, Intel Xeon).", "HSE06 band edges, in the primitive cell (8 atoms): 8 s on 32 vCPUs (AMD EPYC).", "r²SCAN band edges, in the primitive cell, 2 runs (8 atoms): 6 to 10 s each on 32 vCPUs (AMD EPYC).", "HSE06 relaxation, in the main cell, 11 runs: 5 to 11 s each on one H100.", "r²SCAN single point, in the main cell on 2×2×2 k-points, 21 runs: 30 to 92 s each on 16 vCPUs (AMD EPYC, Intel Xeon).", "r²SCAN single point, in the main cell, 7 runs: 22 to 54 s each on 8 vCPUs (AMD EPYC, Intel Xeon).", "r²SCAN relaxation, in the large cell: 31 s on 32 vCPUs (AMD EPYC).", "r²SCAN relaxation, in the large cell, 3 runs: 4 to 6 s each on one H100."]}